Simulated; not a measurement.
{"formula": "TlIn2AcBr6", "space_group": "R3", "property": "effective masses", "method": {"name": "r²SCAN+rVV10 without spin–orbit coupling or phonons, as the bare bands' conductivity masses, averaged over each edge's carriers at 300 K", "program": "The DFT code and BoltzTraP2 26.3.1", "known_error": "Without spin–orbit coupling, masses in compounds of Tl, Pb, Bi, Po or At can be far off, and in our tests on two lead chalcogenides were about four times the measured ones or more."}, "notes": ["A carrier's mass is the harmonic mean over directions.", "The distance to the next band is the least at one k-point, among the states within 0.1 eV of the edge.", "A density-of-states mass gives the effective density of states at 300 K, and can lie under the conductivity mass where a band isn't parabolic.", "Spin–orbit coupling on its heavy atoms can change the masses markedly.", "Coordinates of k are in the reciprocal axes of the conventional cell.", "The remaining notes are on the crystal's structure and ground state.", "Without spin–orbit coupling, the gap in r²SCAN+rVV10 of a halide of Tl or Pb is typically about 10% too narrow.", "With spin–orbit coupling a gap in r²SCAN+rVV10 is usually too narrow, so it needn't be nearer the real one than the gap without."], "caution": "The crystal's structure or ground state is in some doubt; see the notes after the results.", "values": {"electron_mass_mₑ": 1.5, "electron_masses_by_direction_mₑ": {"in the ab plane": 1.7, "along c": 1.1}, "electron_density_of_states_mass_mₑ": 4.9, "effective_density_of_conduction_states_at_300_K_per_cm3": 2.7e+20, "conduction_bottom_at": "near k = (0.19, 0.46, 0.78)", "distance_to_the_next_conduction_band_eV": 0.2, "hole_mass_mₑ": 2.0, "hole_masses_by_direction_mₑ": {"in the ab plane": 2.2, "along c": 1.7}, "hole_density_of_states_mass_mₑ": 1.7, "effective_density_of_valence_states_at_300_K_per_cm3": 5.4e+19, "valence_top_at": "zone-boundary point k = (0, 0, 1.5)", "distance_to_the_next_valence_band_eV": 0.2}, "structure": {"cell": {"a": 8.539, "c": 17.104}, "sites": [["Tl", "3a", 0, 0, 0], ["In", "3a", 0, 0, 0.2595], ["In", "3a", 0, 0, 0.7815], ["Ac", "3a", 0, 0, 0.5321], ["Br", "9b", -0.0045, 0.2572, 0.6546], ["Br", "9b", 0.0322, 0.6233, 0.8042]], "relaxed_in": "r²SCAN+rVV10", "starting_structure": "a calculated one from the Alexandria database"}, "ground_state": {"method": "r²SCAN+rVV10", "program": "dft", "energy_above_hull_meV_per_atom": 104, "magnetic_order": "none"}, "notes_on_the_results": {"notes": ["The remaining notes are on the crystal's structure and ground state.", "The crystal's relaxation moved far from the starting structure."]}, "run_times": {"this_property": ["r²SCAN+rVV10 single point with band energies, 2 runs (10 atoms, 3×3×3 k-mesh): 45 s (bands at 1 k-point) and 49 s (bands at 30 k-points) on 4 vCPUs (Intel Xeon).", "r²SCAN+rVV10 single point with band energies, 4 runs (10 atoms, 3×3×3 k-mesh): from 70 s (bands at 227 k-points) to 85 s (bands at 263 k-points) on 16 vCPUs (Intel Xeon), summing to 5.1 min.", "BoltzTraP2, band interpolation and Boltzmann transport (10 atoms, 4 bands, 484 irreducible k-points): 4 s on 4 vCPUs (Intel Xeon).", "Together these used 88 vCPU-minutes."]}}